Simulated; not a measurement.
{"fragment": "N2H4", "formula": "H4N2", "covered_by": "NH*, 10 in the cell, or 9.1 a nm²", "face": "Ir(211)", "about": "Part of a network of reactions for the thermal atomic layer deposition of Ir on itself. The slab was cut from the crystal at rev-vdW-DF2's lattice (a = 3.859 Å), and is 8.5 Å thick, with its lowest 50% of atoms held. It has (111) terraces three atoms wide, between (100) steps. In rev-vdW-DF2's tests of this slab with Cl, CO and an adatom, a finer k-mesh than the energies' moved an energy of adsorption by up to 0.008 eV (0.4%), a wider cell (where the site was the same) by 0.009 eV (0.5%), and more held layers by 0.02 eV (1.2%), where the percentages are of those energies' mean size.", "method": "Plane-wave PAW DFT in our DFT code. rev-vdW-DF2 made the structures and vibrations, from starts that learned potentials proposed, and r²SCAN+rVV10, optB88-vdW and RPBE are single points on those structures. optB88-vdW is close kin to rev-vdW-DF2, so their agreement shows little. RPBE has no dispersion, so it binds large fragments too weakly, to the slab and to each other. A star marks what is adsorbed. Energies are electronic, with no zero-point energy unless they say so. PET-MAD ran with D3 dispersion. The slab is Ir72, with its lowest 36 atoms held, in a cell of 1.09 nm² by 25 Å, with a dipole correction. Its k-mesh is 2×2 shifted for structures and 3×3 shifted for energies, which are extrapolated from a Gaussian smearing of 0.2 eV. Each energy had a search for lower electronic states. rev-vdW-DF2's also tested for a magnet, and the other methods have spin only where it found one. In a bond or a structure the slab's atoms are marked (s) and the layer's (l), and z is from the slab's highest atom under the layer alone. Atoms count as bonded within 1.22 times the sum of their covalent radii plus 0.1 Å, and hollows of different stacking aren't told apart. Wavenumbers are with the slab held still, so by the reduced mass the stretch of a bond to one of its atoms is too low, by up to about half where that atom is much the lighter. The layer is held still too, so the stretch of a heavy atom's bond to one of its light atoms can be several times too low. The layer's copies are spectators, and whatever the equation names is added to them. Every structure has that same count, which stay whole on the slab but are arranged anew, and its energy is taken against the layer alone, as its own search arranged it, which needn't be the lowest way. What is added can squeeze the spectators into the rest of a small cell, which can cost more than on a wide face at this coverage. Only a metal atom that is added, bare or in a complex, may bond to spectators, and not if one of its ligands is their like. Any other bond to one counts as another species, and so as another step. Whether such a layer would form, or last at a process's temperature, isn't tested here.", "the_layer_alone_in_rev-vdW-DF2": {"copies_by_their_bonds": {"N to 3 Ir": 5, "N to 2 Ir": 5}}, "known_errors": ["Against 9 binding energies of H, O and small molecules on Ru, Rh and Ir, derived from measurements, the mean absolute error was 0.33 eV (29% of the mean size) in rev-vdW-DF2, 0.49 (43%) in r²SCAN+rVV10, 0.33 (29%) in optB88-vdW and 0.29 (25%) in RPBE. In rev-vdW-DF2, all of them were too strong. RPBE's error is mostly that of NH₃ and two alkanes, which it binds too weakly or not at all. In rev-vdW-DF2, 7 differences between them of over 0.2 eV (0.61 on average) were 25% off, and 100% had the right sign. So rev-vdW-DF2 missed our pass mark (0.2 eV and 25%, with differences under 50% off and 85% right in sign). Trends between faces are barely tested. No measured case had a halogen, a precursor or a large ligand, or was on Mo or a compound.", "That check is of clean faces. Among spectators only two values were checked, water's binding among O on Ru and CO's barrier to burning among O on Rh (with 0.44 of a layer, against the measured 0.5), and the mean absolute error was 0.18 eV (20% of the mean size) in rev-vdW-DF2, 0.33 (37%) in r²SCAN+rVV10, 0.18 (21%) in optB88-vdW and 0.27 (30%) in RPBE. These are too few for a pass.", "A lower arrangement may exist. A fragment that is no step's reactant has seldom had such a start.", "Of 161 random states and tops on covered faces, a search twice as long from another seed found one lower by over 0.1 eV for 29 (18%), by 1.12 eV at most, and only a higher one for 25. It found one for 1 of the 2 that had none.", "In 14 random cases with no spin in the narrower cells, VASP's r²SCAN+rVV10 gave the saddles' heights over their two ends within 0.008 eV of this program's on average (1.0% of their mean size), and 0.04 eV at worst."], "search": "The learned potential PET-MAD relaxed 68 starts, and then 32 changes to the lowest. Some were set aside, as it bonded to a spectator (1 start). Another learned potential relaxed the lowest again. DFT relaxed 5 of the proposed structures.", "reaction": "N2H4(g) → N2H4*", "its_energy_eV": {"covered": {"rev-vdW-DF2": -1.24, "r²SCAN+rVV10": -1.5, "optB88-vdW": -1.26, "RPBE": -0.19, "range": "1.31 eV, 125% of their mean size (0.26 eV without RPBE)", "signs": "agree"}, "clean": {"rev-vdW-DF2": -2.08, "r²SCAN+rVV10": -2.34, "optB88-vdW": -2.02, "RPBE": -1.23}}, "rise_from_the_clean_face_eV": {"rev-vdW-DF2": 0.84, "r²SCAN+rVV10": 0.84, "optB88-vdW": 0.76, "RPBE": 1.04, "range": "0.28 eV, 32% of their mean size (0.08 eV without RPBE)", "signs": "agree"}, "in_rev-vdW-DF2": {"bonded": "N to 1 Ir", "bonded_on_the_clean_face": "N to 1 Ir (×2)", "bonds_to_the_slab_Å": {"N4–Ir(s)": [2.15]}, "own_bonds_Å": {"N1–H2": 1.03, "N1–H3": 1.03, "N1–N4": 1.45, "N4–H5": 1.03, "N4–H6": 1.03}, "bader_charge_e": 0.21, "bader_charges_e": {"N1": -0.69, "H2": 0.39, "H3": 0.39, "N4": -0.65, "H5": 0.37, "H6": 0.4}, "work_function_eV": {"the_layer_alone": 3.67, "with_it": 3.71}, "wavenumbers_cm-1": "122 138 160 238 436 467 636 907 1094 1142 1204 1426 1548 1637 3200 3229 3268 3368", "to_the_nearest_spectators_Å": ["H3–N(l) 2.25", "H6–H(l) 2.32", "H3–H(l) 2.34"], "structure_Å": "N1 0.00 0.00 1.99; H2 0.98 0.29 1.87; H3 -0.07 -0.94 1.55; N4 -0.78 0.88 1.14; H5 -0.89 1.77 1.65; H6 -1.73 0.47 1.06; Ir(s) -0.25 1.40 -0.88; N(l) -0.38 -3.14 1.25; H(l) -2.54 -1.37 2.22; H(l) 1.80 -2.21 0.96"}, "run_times": ["a search for a fragment's layers with the learned potential PET-MAD (120 atoms): 3,368 s on 16 vCPUs (AMD EPYC).", "anneals by molecular dynamics, and relaxations with a learned potential, and not DFT (92 atoms): 101 s on one shared H100.", "relaxations with a learned potential, and not DFT, 2 runs (92 to 98 atoms): 2 s each on one shared H100.", "rev-vdW-DF2 relaxation of a slab in our DFT code, 9 runs (92 to 98 atoms): 107 to 412 s each on 16 vCPUs (AMD EPYC, Intel Xeon).", "rev-vdW-DF2 single point on a slab in our DFT code, with a search for lower electronic states, 3 runs (92 to 98 atoms): 28 to 669 s each on 16 vCPUs (AMD EPYC, Intel Xeon).", "a search for a fragment's poses with the learned potential PET-MAD (78 atoms): 273 s on 16 vCPUs (Intel Xeon).", "a search for a fragment's poses among spectators with the learned potential PET-MAD (98 atoms): 414 s on 16 vCPUs (AMD EPYC).", "r²SCAN+rVV10 single point on a slab in our DFT code, with a search for lower electronic states, 2 runs (92 to 98 atoms): 278 to 357 s each on 16 vCPUs (AMD EPYC, Intel Xeon).", "optB88-vdW single point on a slab in our DFT code, with a search for lower electronic states, 2 runs (92 to 98 atoms): 80 to 186 s each on 16 vCPUs (AMD EPYC, Intel Xeon).", "RPBE single point on a slab in our DFT code, with a search for lower electronic states, 2 runs (92 to 98 atoms): 33 to 45 s each on 16 vCPUs (AMD EPYC).", "rev-vdW-DF2 force constants of an adsorbate by finite differences in our DFT code (98 atoms): 936 s on 16 vCPUs (AMD EPYC)."]}